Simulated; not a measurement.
{"formula": "WN", "space_group": "Pm-3m", "property": "orbital make-up of the electronic states", "method": {"name": "r²SCAN, with Löwdin's projections of the states", "program": "our DFT code", "known_error": "In our tests on 61 crystals, our DFT code and VASP agreed within 0.05 eV on a centre and 1 point on a share nine times in ten, but another choice of orbitals often changes a share by 10 to 60% of itself, and typically moves a centre by 0.1 eV, or by 0.3 for an early metal's d and 0.7 for a metal's p."}, "notes": ["Our DFT code projects the states on free atoms' orbitals, made orthogonal by Löwdin's method, and our own script averages over energy, so counts and shares are approximate.", "A shell's centre is the mean energy of the middle 80% of its filled states, over all its element's atoms, and its marks are the means around their 10% and 90% points. Its count includes its share of the bonds, so a formally empty shell has one too.", "What a shell has below the lowest energy that is counted, as in the 2s bands of N, O and F, is left out, so its count can be short.", "Energies are from the Fermi level, and states are counted down to −12 eV. A shell may have gaps between its marks, so its centre is a mean and needn't be a level. Weight in a distant band can pull a mark far out, and the centre too.", "Densities of states are of both spins, and are converged to about 5%, except beside narrow peaks and in dips. Those at the Fermi level are averaged over about 0.1 eV, so beside a steep edge they take in its tail.", "The rest of the states lies in shells that aren't named, such as most elements' outer s, or in no orbital, as between the atoms. Most metals' empty p shells aren't projected on, so their neighbours' counts and shares take in part of that weight.", "These states are calculated without spin–orbit coupling, which would split W 5d."], "structure": {"cell": {"a": 4.101}, "sites": [["W", "3c", 0, 0.5, 0.5], ["N", "3d", 0.5, 0, 0]], "relaxed_in": "r²SCAN", "starting_structure": "a calculated one from the Open Quantum Materials Database"}, "values": {"filled_shells": {"W 5d": {"electrons_per_atom": 4.2, "centre_eV": -3.93, "lower_mark_eV": -7.3, "upper_mark_eV": -1.1}, "N 2p": {"electrons_per_atom": 4.1, "centre_eV": -5.06, "lower_mark_eV": -7.7, "upper_mark_eV": -2.0}}, "states_at_the_fermi_level_per_eV_per_atom": 0.26, "mean_states_per_eV_per_atom_in_ranges_from_the_fermi_level": {"−1.5 to 0 eV": 0.28, "−0.3 to 0 eV": 0.26, "0 to 0.3 eV": 0.28, "0 to 1.5 eV": 0.31}, "shares_at_the_fermi_level_percent": {"W 5d": 86, "N 2p": 9, "the rest": 6}, "states_at_the_fermi_level_per_eV_per_atom_of_its_element": {"W 5d": 0.44, "N 2p": 0.045}}, "ground_state": {"method": "r²SCAN", "program": "our DFT code", "energy_above_hull_meV_per_atom": 0, "magnetic_order": "none"}, "notes_on_the_results": {"notes": ["Within 1.5 eV of the Fermi level the density of states, per eV and atom and averaged over about 0.1 eV, is highest (0.72) at the lower end of that range. Within 1.5 eV of the Fermi level it is lowest (0.045) at −0.80 eV."]}, "run_times": {"this_property": ["Our DFT code, r²SCAN single point with density of states (6 atoms, 9×9×9 k-mesh, 16×16×16 k-mesh for the density of states): 10 s on 4 vCPUs (AMD EPYC)."]}}